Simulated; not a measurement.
{"formula": "Ag5Te4", "space_group": "P-1", "property": "orbital make-up of the electronic states", "method": {"name": "r²SCAN, with Löwdin's projections of the states", "program": "our DFT code", "known_error": "In our tests on 61 crystals, our DFT code and VASP agreed within 0.05 eV on a centre and 1 point on a share nine times in ten, but another choice of orbitals often changes a share by 10 to 60% of itself, and typically moves a centre by 0.1 eV, or by 0.3 for an early metal's d and 0.7 for a metal's p."}, "notes": ["Our DFT code projects the states on free atoms' orbitals, made orthogonal by Löwdin's method, and our own script averages over energy, so counts and shares are approximate.", "A shell's centre is the mean energy of the middle 80% of its filled states, over all its element's atoms, and its marks are the means around their 10% and 90% points. Its count includes its share of the bonds, so a formally empty shell has one too.", "Energies are from the Fermi level, and states are counted down to −12 eV, or −17 for Te 5s and Te 5p. A shell may have gaps between its marks, so its centre is a mean and needn't be a level. Weight in a distant band can pull a mark far out, and the centre too.", "Densities of states are of both spins, and are converged to about 5%, except beside narrow peaks and in dips. Those at the Fermi level are averaged over about 0.1 eV, so beside a steep edge they take in its tail.", "The rest of the states lies in shells that aren't named, such as most elements' outer s, or in no orbital, as between the atoms. Most metals' empty p shells aren't projected on, so their neighbours' counts and shares take in part of that weight.", "These states are calculated without spin–orbit coupling, which would split Te 5p.", "The remaining notes are on the crystal's structure and ground state.", "Another structure of this formula, one from Alexandria in space group I4/m, lies 28 meV per atom below the crystal."], "caution": "The crystal's structure or ground state is in some doubt; see the notes after the results.", "structure": {"cell": {"a": 5.65, "b": 6.207, "c": 6.845, "alpha": 88.4, "beta": 72.11, "gamma": 75.95}, "sites": [["Ag", "1a", 0, 0, 0], ["Ag", "2i", 0.2488, 0.5706, 0.164], ["Ag", "2i", 0.4939, 0.1721, 0.3418], ["Te", "2i", 0.039, 0.7847, 0.5861], ["Te", "2i", 0.2995, 0.2879, 0.8098]], "relaxed_in": "r²SCAN", "starting_structure": "a calculated one from the Alexandria database"}, "values": {"filled_shells": {"Ag 4d": {"electrons_per_atom": 9.9, "centre_eV": -4.5, "lower_mark_eV": -5.4, "upper_mark_eV": -3.3}, "Te 5s": {"electrons_per_atom": 1.9, "centre_eV": -11.45, "lower_mark_eV": -12.8, "upper_mark_eV": -6.9}, "Te 5p": {"electrons_per_atom": 4.5, "centre_eV": -3.03, "lower_mark_eV": -5.7, "upper_mark_eV": -0.6}}, "states_at_the_fermi_level_per_eV_per_atom": 0.3, "mean_states_per_eV_per_atom_in_ranges_from_the_fermi_level": {"−1.5 to 0 eV": 0.5, "−0.3 to 0 eV": 0.39, "0 to 0.3 eV": 0.24, "0 to 1.5 eV": 0.26}, "shares_at_the_fermi_level_percent": {"Te 5p": 77, "Ag 4d": 14, "Te 5s": 1, "the rest": 8}, "states_at_the_fermi_level_per_eV_per_atom_of_its_element": {"Ag 4d": 0.075, "Te 5s": 0.007, "Te 5p": 0.52}}, "ground_state": {"method": "r²SCAN", "program": "our DFT code", "energy_above_hull_meV_per_atom": 104, "magnetic_order": "none"}, "notes_on_the_results": {"notes": ["Within 1.5 eV of the Fermi level the density of states, per eV and atom and averaged over about 0.1 eV, is highest (0.66) at −1.45 eV. Within 1.5 eV of the Fermi level it is lowest (0.083) at +0.65 eV.", "The remaining notes are on the crystal's structure and ground state.", "Started from a learned potential's guess instead, DFT relaxes the crystal into another form, with space group P-1 and 26.73 Å³ per atom, which is 74 meV per atom lower, and which the energy above the hull doesn't count."]}, "run_times": {"this_property": ["Our DFT code, r²SCAN single point with density of states (9 atoms, 252 k-points, 1,430-point k-mesh for the density of states): 64 s on 16 vCPUs (Intel Xeon)."]}}